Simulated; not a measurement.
{"formula": "LaIr12B6", "space_group": "R-3m", "property": "plasma frequency and Fermi velocity", "method": {"name": "r²SCAN", "program": "The DFT code and BoltzTraP2 26.3.1", "known_error": "In our tests on 28 metals, its plasma frequencies missed the measured ones by 13% in the median and were mostly too high, most of all in the magnets Fe and FeSn, at 1.7 and 2.6 times the measured."}, "notes": ["BoltzTraP2 interpolated the bands from 781 irreducible k-points. The sums over the Fermi surface are at 300 K, without spin–orbit coupling. The plasma frequency is Drude's, unscreened. All electrons are taken to have one mean free path λ, which isn't calculated. Correlations that make electrons heavier are left out."], "structure": {"cell": {"a": 10.263, "c": 8.133}, "sites": [["La", "3a", 0, 0, 0], ["Ir", "18g", 0.3643, 0, 0.5], ["Ir", "18h", 0.0873, 0.9127, 0.3599], ["B", "18h", 0.1445, 0.8555, 0.6279]], "relaxed_in": "r²SCAN", "starting_structure": "a calculated one from the Alexandria database"}, "values": {"plasma_frequency_eV": 2.6, "rms_fermi_velocity_1e5_m_per_s": 2.06, "resistivity_times_mean_free_path_1e-16_ohm_m2": 16.8, "lowest_plasma_frequency_eV": 2.54, "highest_plasma_frequency_eV": 2.7, "resistivity_times_mean_free_path_along_best_axis_1e-16_ohm_m2": 16.2, "resistivity_times_mean_free_path_along_worst_axis_1e-16_ohm_m2": 18.2}, "ground_state": {"method": "r²SCAN", "program": "dft", "energy_above_hull_meV_per_atom": 55, "magnetic_order": "none"}, "notes_on_the_results": {"notes": ["The plasma frequency is 2.54 eV in the ab plane and 2.70 along c, with a root mean square of 2.60. On their own k-mesh, these sums have 0.79 states per eV and atom at the Fermi level.", "The resistivity times λ is 16.2 × 10⁻¹⁶ Ω m² in the ab plane and 18.2 along c, with a harmonic mean of 16.8."]}, "run_times": {"this_property": ["r²SCAN single point with band energies, 7 runs (19 atoms, 176 k-points): from 12 s (bands at 116 k-points) to 3.3 min (bands at 781 k-points) on 16 vCPUs, summing to 7.2 min.", "BoltzTraP2, band interpolation and Boltzmann transport, 4 runs (19 atoms, 11 bands): from 4 s (44 irreducible k-points) to 8 s (781 irreducible k-points) on 4 vCPUs (AMD EPYC), summing to 22 s.", "Together these used 1.9 vCPU-hours."]}}